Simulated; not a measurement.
{"formula": "RbLiPuBr5", "space_group": "C2/c", "property": "Bader charges", "method": {"name": "r²SCAN+U (U = 1 eV on Pu), with Bader's analysis of the density", "program": "our DFT code", "known_error": "In our tests on over 100 crystals, our DFT code's and VASP's mean charges of an element differed by 0.01 e in the median, and by about 0.3 e at most, in perchlorates, where our DFT code's match a calculation with all the electrons."}, "notes": ["Sites are numbered by element in the order of the structure's list, and are given only where an element's atoms differ by 0.05 e or more.", "A Bader charge is not an oxidation state: in a salt it's usually smaller, and in an alloy it also counts how the atoms share the space.", "Our own script averages the atoms' charges, and gives any maximum of the density on a bond between two like atoms of a non-metal or metalloid to those atoms.", "The values leave out spin–orbit coupling.", "The remaining notes are on the crystal's structure and ground state.", "With spin–orbit coupling a gap in r²SCAN+U is usually too narrow, so it needn't be nearer the real one than the gap without.", "r²SCAN+U can choose the wrong magnetic order, or give one to a crystal that really has none."], "caution": "The crystal's structure or ground state is in some doubt; see the notes after the results.", "structure": {"cell": {"a": 9.412, "b": 12.807, "c": 10.67, "beta": 112.73}, "sites": [["Rb", "4e", 0, 0.3553, 0.25], ["Li", "4e", 0, 0.6919, 0.25], ["Pu", "4a", 0, 0, 0], ["Br", "4e", 0, 0.0888, 0.25], ["Br", "8f", 0.1147, 0.2017, 0.6127], ["Br", "8f", 0.1896, 0.4287, 0.9331]], "relaxed_in": "r²SCAN+U (U = 1 eV on Pu)", "starting_structure": "a calculated one from the Alexandria database"}, "values": {"mean_charges_e": {"Rb": 0.88, "Li": 0.9, "Pu": 1.96, "Br": -0.75}, "charges_of_unlike_sites_e": {"Br1": -0.7, "Br2": -0.76, "Br3": -0.76}, "mean_basin_volumes_Å3": {"Rb": 30.7, "Li": 4.0, "Pu": 21.6, "Br": 45.0}}, "ground_state": {"method": "r²SCAN+U", "program": "our DFT code", "energy_above_hull_meV_per_atom": 30, "magnetic_order": "ferromagnetic", "kind_of_order_is_decided_in_this_method": false}, "notes_on_the_results": {"notes": ["The basins leave out 5% of the cell, where the density is under 0.001 electrons per bohr³.", "The remaining notes are on the crystal's structure and ground state.", "The ground state's moments on plutonium are the spins alone, without the orbital moments that spin–orbit coupling brings. The real moments on plutonium, and their order, may be quite different, or they may vanish.", "The magnetic order is undecided, since the lowest states are too close to rank with confidence."]}, "run_times": {"this_property": ["Our DFT code, r²SCAN+U single point with Bader charges (16 atoms, 96 k-points, spin-polarised): 63 s on 16 vCPUs (Intel Xeon)."]}}